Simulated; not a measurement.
{"formula": "Pd6PtZn5", "space_group": "Immm", "property": "orbital make-up of the electronic states", "method": {"name": "r²SCAN, with Löwdin's projections of the states", "program": "our DFT code", "known_error": "In our tests on 61 crystals, our DFT code and VASP agreed within 0.05 eV on a centre and 1 point on a share nine times in ten, but another choice of orbitals often changes a share by 10 to 60% of itself, and typically moves a centre by 0.1 eV, or by 0.3 for an early metal's d and 0.7 for a metal's p."}, "notes": ["Our DFT code projects the states on free atoms' orbitals, made orthogonal by Löwdin's method, and our own script averages over energy, so counts and shares are approximate.", "A shell's centre is the mean energy of the middle 80% of its filled states, over all its element's atoms, and its marks are the means around their 10% and 90% points. Its count includes its share of the bonds, so a formally empty shell has one too.", "In our tests against measurement (in arXiv:1505.05245 and arXiv:2007.11150), r²SCAN put the d states of Zn and Cd 1.6 to 3.2 eV too high.", "Energies are from the Fermi level, and states are counted down to −12 eV, or −17 for Zn 3d. A shell may have gaps between its marks, so its centre is a mean and needn't be a level. Weight in a distant band can pull a mark far out, and the centre too.", "Densities of states are of both spins, and are converged to about 5%, except beside narrow peaks and in dips. Those at the Fermi level are averaged over about 0.1 eV, so beside a steep edge they take in its tail.", "These states are calculated without spin–orbit coupling, which would split Pt 5d."], "caution": "Some of these results are doubtful; see the notes after them.", "structure": {"cell": {"a": 4.097, "b": 6.91, "c": 12.025}, "sites": [["Pd", "4g", 0, 0.2761, 0], ["Pd", "8l", 0, 0.2315, 0.3297], ["Pt", "2b", 0, 0.5, 0.5], ["Zn", "2c", 0.5, 0.5, 0], ["Zn", "4i", 0, 0, 0.1506], ["Zn", "4j", 0.5, 0, 0.3245]], "relaxed_in": "r²SCAN", "starting_structure": "a calculated one from the Alexandria database"}, "values": {"filled_shells": {"Pd 4d": {"electrons_per_atom": 9.5, "centre_eV": -3.0, "lower_mark_eV": -5.2, "upper_mark_eV": -1.4}, "Pt 5d": {"electrons_per_atom": 9.3, "centre_eV": -2.7, "lower_mark_eV": -5.0, "upper_mark_eV": -0.8}, "Zn 3d": {"electrons_per_atom": 10.0, "centre_eV": -7.26, "lower_mark_eV": -7.6, "upper_mark_eV": -6.4}}, "states_at_the_fermi_level_per_eV_per_atom": 0.28, "mean_states_per_eV_per_atom_in_ranges_from_the_fermi_level": {"−1.5 to 0 eV": 0.63, "−0.3 to 0 eV": 0.28, "0 to 0.3 eV": 0.26, "0 to 1.5 eV": 0.28}, "shares_at_the_fermi_level_percent": {"Pd 4d": 30, "Pt 5d": 14, "Zn 3d": 1, "the rest": 55}, "states_at_the_fermi_level_per_eV_per_atom_of_its_element": {"Pd 4d": 0.17, "Pt 5d": 0.47, "Zn 3d": 0.008}}, "ground_state": {"method": "r²SCAN", "program": "our DFT code", "energy_above_hull_meV_per_atom": 15, "magnetic_order": "none"}, "notes_on_the_results": {"notes": ["Within 1.5 eV of the Fermi level the density of states, per eV and atom and averaged over about 0.1 eV, is highest (1.13) at the lower end of that range. Within 1.5 eV of the Fermi level it is lowest (0.21) at +0.55 eV.", "The rest of the states lies in shells that aren't named, such as most elements' outer s, or in no orbital, as between the atoms. At the Fermi level it is so large that the named shells are a poor description. Most metals' empty p shells aren't projected on, so their neighbours' counts and shares take in part of that weight."]}, "run_times": {"this_property": ["Our DFT code, r²SCAN single point with density of states (12 atoms, 9×9×9 k-mesh, 17×17×17 k-mesh for the density of states): 66 s on 16 vCPUs (AMD EPYC)."]}}